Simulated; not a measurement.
{"formula": "Cs6Br3ClF2", "space_group": "C2/m", "property": "effective masses", "method": {"name": "r²SCAN+rVV10 without spin–orbit coupling or phonons, as the bare bands' conductivity masses, averaged over each edge's carriers at 300 K", "program": "The DFT code and BoltzTraP2 26.3.1", "known_error": "We have no test on bands as narrow as its holes', whose masses depend strongly on the functional, and whose real carriers often hop as small polarons, while in our tests the electrons' masses of 12 semiconductors were 8% off HSE06's."}, "notes": ["A carrier's mass is the harmonic mean over directions.", "The distance to the next band is the least at one k-point, among the states within 0.1 eV of the edge.", "The remaining notes are on the crystal's structure and ground state.", "The gap of a halide in r²SCAN+rVV10 is typically 25 to 35% too narrow, by our tests."], "values": {"electron_mass_mₑ": 0.4, "electron_masses_by_direction_mₑ": {"at 5° from the normal to the ab plane": 0.41, "across that direction": 0.4}, "electron_density_of_states_mass_mₑ": 0.39, "effective_density_of_conduction_states_at_300_K_per_cm3": 6.2e+18, "conduction_bottom_at": "Γ", "distance_to_the_next_conduction_band_eV": 1.14, "hole_mass_mₑ": 8.7, "hole_masses_by_direction_mₑ": {"along b": 5.7, "along a": 7.9, "normal to the ab plane": 24}, "hole_density_of_states_mass_mₑ": 8.6, "effective_density_of_valence_states_at_300_K_per_cm3": 6.3e+20, "valence_top_at": "Γ", "distance_to_the_next_valence_band_eV": 0.0}, "structure": {"cell": {"a": 8.167, "b": 14.095, "c": 8.357, "beta": 109.08}, "sites": [["Cs", "4i", 0.2075, 0, 0.7041], ["Cs", "8j", 0.2507, 0.3192, 0.7127], ["Br", "2a", 0, 0, 0], ["Br", "4g", 0, 0.3454, 0], ["Cl", "2d", 0, 0.5, 0.5], ["F", "4h", 0, 0.1694, 0.5]], "relaxed_in": "r²SCAN+rVV10", "starting_structure": "a calculated one from the Alexandria database"}, "ground_state": {"method": "r²SCAN+rVV10", "program": "dft", "energy_above_hull_meV_per_atom": 67, "magnetic_order": "none"}, "run_times": {"this_property": ["r²SCAN+rVV10 single point with band energies, 5 runs (12 atoms, 3×3×3 k-mesh): from 9 s (bands at 39 k-points) to 36 s (bands at 320 k-points) on 16 vCPUs (Intel Xeon), summing to 1.7 min.", "BoltzTraP2, band interpolation and Boltzmann transport (12 atoms, 10 bands, 317 irreducible k-points): 7 s on 4 vCPUs (Intel Xeon).", "Together these used 28 vCPU-minutes."]}}